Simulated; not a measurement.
{"formula": "Sr6Nb2O11", "space_group": "P1", "property": "electric field gradients and quadrupole couplings", "method": {"name": "r²SCAN", "program": "dft", "known_error": "In our tests on 74 crystals, 83 quadrupole couplings of various elements lay typically 10% from the measured ones, and within 25% four times in five, though small ones can be far off."}, "notes": ["The gradients are for atoms at rest. Vzz is the tensor's principal value of largest size. A coupling is the size of eQVzz/h, for the isotope's tabulated quadrupole moment Q (Stone, IAEA, INDC(NDS)-0833, 2021). A site's number counts its element's sites in the structure's order.", "The remaining notes are on the crystal's structure and ground state.", "In a wide-gap oxide of Ti, V, Nb, Ta, Mo or W, the gap in r²SCAN is typically 0 to 15% below the measured edge of absorption, by our tests."], "caution": "Some of these results are doubtful; see the notes after them.", "structure": {"cell": {"a": 5.952, "b": 5.962, "c": 19.284, "alpha": 81.7, "beta": 82.42, "gamma": 60.09}, "sites": [["Sr", "1a", 0, 0, 0], ["Sr", "1a", 0.0257, 0.081, 0.8166], ["Sr", "1a", 0.177, 0.2625, 0.402], ["Sr", "1a", 0.2273, 0.3586, 0.2186], ["Sr", "1a", 0.3091, 0.3161, 0.0301], ["Sr", "1a", 0.3882, 0.4441, 0.689], ["Sr", "1a", 0.4734, 0.5877, 0.5004], ["Sr", "1a", 0.5252, 0.6342, 0.3178], ["Sr", "1a", 0.6641, 0.7178, 0.9011], ["Sr", "1a", 0.6924, 0.7954, 0.7183], ["Sr", "1a", 0.8271, 0.8905, 0.5292], ["Sr", "1a", 0.8774, 0.0428, 0.1888], ["Nb", "1a", 0.0281, 0.2454, 0.6093], ["Nb", "1a", 0.342, 0.3997, 0.8596], ["Nb", "1a", 0.6742, 0.6796, 0.1093], ["Nb", "1a", 0.8483, 0.9568, 0.359], ["O", "1a", 0.0065, 0.6797, 0.1093], ["O", "1a", 0.0528, 0.5182, 0.7954], ["O", "1a", 0.0836, 0.0691, 0.2964], ["O", "1a", 0.0968, 0.6719, 0.9236], ["O", "1a", 0.1479, 0.7031, 0.4167], ["O", "1a", 0.1601, 0.0632, 0.529], ["O", "1a", 0.1831, 0.4761, 0.5817], ["O", "1a", 0.2153, 0.1081, 0.6901], ["O", "1a", 0.2337, 0.1548, 0.9126], ["O", "1a", 0.4443, 0.6453, 0.802], ["O", "1a", 0.4863, 0.8041, 0.0288], ["O", "1a", 0.5194, 0.0392, 0.1369], ["O", "1a", 0.5411, 0.5553, 0.1898], ["O", "1a", 0.5443, 0.2005, 0.3047], ["O", "1a", 0.5903, 0.1199, 0.7984], ["O", "1a", 0.6244, 0.8425, 0.422], ["O", "1a", 0.6283, 0.2911, 0.9244], ["O", "1a", 0.6967, 0.5777, 0.6097], ["O", "1a", 0.7522, 0.2404, 0.4214], ["O", "1a", 0.7976, 0.0904, 0.6361], ["O", "1a", 0.9023, 0.32, 0.0817], ["O", "1a", 0.9294, 0.6883, 0.2941]], "relaxed_in": "r²SCAN", "starting_structure": "a calculated one from the Alexandria database"}, "values": {"sites": {"Sr1": {"Vzz_1e21_V_per_m2": 7.95, "asymmetry": 0.87, "isotope": "87Sr", "quadrupole_coupling_size_MHz": 58.7, "highest_NQR_line_MHz": 9.15}, "Sr2": {"Vzz_1e21_V_per_m2": -3.11, "asymmetry": 0.82, "isotope": "87Sr", "quadrupole_coupling_size_MHz": 23.0, "highest_NQR_line_MHz": 3.61}, "Sr3": {"Vzz_1e21_V_per_m2": -4.76, "asymmetry": 0.46, "isotope": "87Sr", "quadrupole_coupling_size_MHz": 35.1, "highest_NQR_line_MHz": 5.75}, "Sr4": {"Vzz_1e21_V_per_m2": 8.27, "asymmetry": 0.8, "isotope": "87Sr", "quadrupole_coupling_size_MHz": 61.0, "highest_NQR_line_MHz": 9.61}, "Sr5": {"Vzz_1e21_V_per_m2": -9.4, "asymmetry": 0.86, "isotope": "87Sr", "quadrupole_coupling_size_MHz": 69.3, "highest_NQR_line_MHz": 10.8}, "Sr6": {"Vzz_1e21_V_per_m2": -9.53, "asymmetry": 0.69, "isotope": "87Sr", "quadrupole_coupling_size_MHz": 70.3, "highest_NQR_line_MHz": 11.2}, "Sr7": {"Vzz_1e21_V_per_m2": 6.93, "asymmetry": 0.99, "isotope": "87Sr", "quadrupole_coupling_size_MHz": 51.1, "highest_NQR_line_MHz": 7.8}, "Sr8": {"Vzz_1e21_V_per_m2": 2.36, "asymmetry": 0.31, "isotope": "87Sr", "quadrupole_coupling_size_MHz": 17.4, "highest_NQR_line_MHz": 2.87}, "Sr9": {"Vzz_1e21_V_per_m2": 2.77, "asymmetry": 0.33, "isotope": "87Sr", "quadrupole_coupling_size_MHz": 20.4, "highest_NQR_line_MHz": 3.37}, "Sr10": {"Vzz_1e21_V_per_m2": -6.31, "asymmetry": 0.97, "isotope": "87Sr", "quadrupole_coupling_size_MHz": 46.5, "highest_NQR_line_MHz": 7.13}, "Sr11": {"Vzz_1e21_V_per_m2": -9.14, "asymmetry": 0.89, "isotope": "87Sr", "quadrupole_coupling_size_MHz": 67.4, "highest_NQR_line_MHz": 10.5}, "Sr12": {"Vzz_1e21_V_per_m2": -8.98, "asymmetry": 0.87, "isotope": "87Sr", "quadrupole_coupling_size_MHz": 66.2, "highest_NQR_line_MHz": 10.3}, "Nb1": {"Vzz_1e21_V_per_m2": -9.39, "asymmetry": 0.17, "Vzz_axis": "at 78° to its shortest bond (to O)", "isotope": "93Nb", "quadrupole_coupling_size_MHz": 72.6, "highest_NQR_line_MHz": 12.1}, "Nb2": {"Vzz_1e21_V_per_m2": 2.83, "asymmetry": 0.98, "isotope": "93Nb", "quadrupole_coupling_size_MHz": 21.9, "highest_NQR_line_MHz": 3.35}, "Nb3": {"Vzz_1e21_V_per_m2": -8.97, "asymmetry": 0.11, "Vzz_axis": "towards a neighbouring O", "isotope": "93Nb", "quadrupole_coupling_size_MHz": 69.4, "highest_NQR_line_MHz": 11.6}, "Nb4": {"Vzz_1e21_V_per_m2": -1.52, "asymmetry": 0.24, "Vzz_axis": "towards a neighbouring O", "isotope": "93Nb", "quadrupole_coupling_size_MHz": 11.7, "highest_NQR_line_MHz": 1.95}, "O1": {"Vzz_1e21_V_per_m2": -3.87, "asymmetry": 0.39, "isotope": "17O", "quadrupole_coupling_size_MHz": 2.4, "highest_NQR_line_MHz": 0.7}, "O2": {"Vzz_1e21_V_per_m2": -0.32, "asymmetry": 0.69, "isotope": "17O", "quadrupole_coupling_size_MHz": 0.201, "highest_NQR_line_MHz": 0.056}, "O3": {"Vzz_1e21_V_per_m2": -0.73, "asymmetry": 0.79, "isotope": "17O", "quadrupole_coupling_size_MHz": 0.454, "highest_NQR_line_MHz": 0.124}, "O4": {"Vzz_1e21_V_per_m2": -1.34, "asymmetry": 0.76, "isotope": "17O", "quadrupole_coupling_size_MHz": 0.83, "highest_NQR_line_MHz": 0.228}, "O5": {"Vzz_1e21_V_per_m2": -1.0, "asymmetry": 0.77, "isotope": "17O", "quadrupole_coupling_size_MHz": 0.62, "highest_NQR_line_MHz": 0.17}, "O6": {"Vzz_1e21_V_per_m2": -1.02, "asymmetry": 0.55, "isotope": "17O", "quadrupole_coupling_size_MHz": 0.631, "highest_NQR_line_MHz": 0.18}, "O7": {"Vzz_1e21_V_per_m2": -1.06, "asymmetry": 0.97, "isotope": "17O", "quadrupole_coupling_size_MHz": 0.659, "highest_NQR_line_MHz": 0.175}, "O8": {"Vzz_1e21_V_per_m2": -0.95, "asymmetry": 0.42, "isotope": "17O", "quadrupole_coupling_size_MHz": 0.589, "highest_NQR_line_MHz": 0.171}, "O9": {"Vzz_1e21_V_per_m2": -1.1, "asymmetry": 0.98, "isotope": "17O", "quadrupole_coupling_size_MHz": 0.678, "highest_NQR_line_MHz": 0.18}, "O10": {"Vzz_1e21_V_per_m2": 1.41, "asymmetry": 0.94, "isotope": "17O", "quadrupole_coupling_size_MHz": 0.871, "highest_NQR_line_MHz": 0.233}, "O11": {"Vzz_1e21_V_per_m2": 1.18, "asymmetry": 0.75, "isotope": "17O", "quadrupole_coupling_size_MHz": 0.729, "highest_NQR_line_MHz": 0.201}, "O12": {"Vzz_1e21_V_per_m2": -1.15, "asymmetry": 0.96, "isotope": "17O", "quadrupole_coupling_size_MHz": 0.709, "highest_NQR_line_MHz": 0.189}, "O13": {"Vzz_1e21_V_per_m2": 1.19, "asymmetry": 0.75, "isotope": "17O", "quadrupole_coupling_size_MHz": 0.737, "highest_NQR_line_MHz": 0.203}, "O14": {"Vzz_1e21_V_per_m2": 1.06, "asymmetry": 0.81, "isotope": "17O", "quadrupole_coupling_size_MHz": 0.655, "highest_NQR_line_MHz": 0.179}, "O15": {"Vzz_1e21_V_per_m2": 0.98, "asymmetry": 0.86, "isotope": "17O", "quadrupole_coupling_size_MHz": 0.605, "highest_NQR_line_MHz": 0.164}, "O16": {"Vzz_1e21_V_per_m2": -1.16, "asymmetry": 0.81, "isotope": "17O", "quadrupole_coupling_size_MHz": 0.717, "highest_NQR_line_MHz": 0.196}, "O17": {"Vzz_1e21_V_per_m2": 0.5, "asymmetry": 0.48, "isotope": "17O", "quadrupole_coupling_size_MHz": 0.313, "highest_NQR_line_MHz": 0.09}, "O18": {"Vzz_1e21_V_per_m2": -4.2, "asymmetry": 0.23, "isotope": "17O", "quadrupole_coupling_size_MHz": 2.6, "highest_NQR_line_MHz": 0.772}, "O19": {"Vzz_1e21_V_per_m2": 0.79, "asymmetry": 0.15, "isotope": "17O", "quadrupole_coupling_size_MHz": 0.492, "highest_NQR_line_MHz": 0.147}, "O20": {"Vzz_1e21_V_per_m2": -1.09, "asymmetry": 0.92, "isotope": "17O", "quadrupole_coupling_size_MHz": 0.673, "highest_NQR_line_MHz": 0.18}, "O21": {"Vzz_1e21_V_per_m2": 1.18, "asymmetry": 0.99, "isotope": "17O", "quadrupole_coupling_size_MHz": 0.729, "highest_NQR_line_MHz": 0.193}, "O22": {"Vzz_1e21_V_per_m2": -1.22, "asymmetry": 0.57, "isotope": "17O", "quadrupole_coupling_size_MHz": 0.752, "highest_NQR_line_MHz": 0.214}}}, "ground_state": {"method": "r²SCAN", "program": "dft", "energy_above_hull_meV_per_atom": 0, "magnetic_order": "none"}, "notes_on_the_results": {"notes": ["By Löwdin's projections, Nb1's d orbitals hold 3.15 electrons, and dxy + dx²−y² − (dxz + dyz)/2 − dz² is +0.07, with z along the axis of Vzz; Nb2's d orbitals hold 3.07 electrons, and dxy + dx²−y² − (dxz + dyz)/2 − dz² is 0.00, with z along the axis of Vzz; Nb3's d orbitals hold 3.14 electrons, and dxy + dx²−y² − (dxz + dyz)/2 − dz² is +0.08, with z along the axis of Vzz. These counts move charge from anions to cations, so they compare only between sites with like neighbours, and to about 0.03 electron. A positive imbalance makes Vzz more positive, but uneven p orbitals, which aren't counted, often outweigh it.", "Where the asymmetry is near 1, Vzz's sign and axis say little."]}, "run_times": {"this_property": ["r²SCAN single point with electric field gradients (38 atoms, 84 k-points): 54 s on 16 vCPUs (AMD EPYC).", "r²SCAN single point (38 atoms, 84 k-points): 79 s on 16 vCPUs (AMD EPYC).", "Together these used 35 vCPU-minutes."]}}